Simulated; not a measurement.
{"formula": "K2AcIO6", "space_group": "Fm-3m", "property": "spin–orbit splittings at the band edges", "method": {"name": "r²SCAN with spin–orbit coupling", "program": "dft", "known_error": "In our tests on 11 semiconductors with no atom heavier than tellurium, r²SCAN's split-off energies were typically 5% under the measured ones (in Carrier and Wei, arXiv:cond-mat/0403409), while its gaps are usually too narrow, and its spin splittings have had only one test against measurement (Sakano et al., arXiv:1205.3005)."}, "notes": ["The bands, and so the gap, were made self-consistent with spin–orbit coupling, with no atom moved.", "The crystal has an inversion, which with time reversal keeps every level twofold, so no band's spins are split.", "The remaining notes are on the crystal's structure and ground state.", "The gap in r²SCAN is typically 20 to 30% too narrow, by our tests."], "structure": {"cell": {"a": 8.64}, "sites": [["K", "8c", 0.25, 0.25, 0.25], ["Ac", "4a", 0, 0, 0], ["I", "4b", 0.5, 0.5, 0.5], ["O", "24e", 0.2819, 0, 0]], "relaxed_in": "r²SCAN", "starting_structure": "a calculated one from the Alexandria database"}, "values": {"r²SCAN_gap_without_the_coupling_eV": 3.42, "r²SCAN_gap_with_the_coupling_eV": 3.43, "valence_top_at": "Γ", "conduction_bottom_at": "X", "valence_split_off_energy_eV": 0.018, "valence_spin_splitting_meV": 0, "valence_spin_splitting_coefficient_α_eV_Å": 0, "conduction_spin_splitting_meV": 0, "conduction_spin_splitting_coefficient_α_eV_Å": 0}, "ground_state": {"method": "r²SCAN", "program": "dft", "energy_above_hull_meV_per_atom": 0, "magnetic_order": "none"}, "notes_on_the_results": {"notes": ["Without the coupling, the valence edge at Γ is a threefold level. With it, the edge there is fourfold, counting spins, and a twofold level lies 18 meV lower, which is the split-off energy.", "Without the coupling, the conduction edge isn't a threefold level that lies clear of the other bands, so it gets no split-off energy."]}, "run_times": {"this_property": ["r²SCAN+SOC single point with band energies (10 atoms, 4×4×4 k-mesh, with a search for the band edges over many further k-points): 27 s on 16 vCPUs (AMD EPYC)."]}}